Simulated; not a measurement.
{"formula": "Ba12MgAg5", "space_group": "Immm", "property": "electric field gradients and quadrupole couplings", "method": {"name": "r²SCAN", "program": "dft", "known_error": "In our tests on 74 crystals, none a known magnet or with a U, 83 quadrupole couplings lay typically 10% from the measured ones, but small ones can be far off, and in four salts with nearly degenerate d orbitals Fe's Mössbauer splittings were mostly 1.6 to 3 times too large."}, "notes": ["The gradients are for atoms at rest. Vzz is the tensor's principal value of largest size. A coupling is the size of eQVzz/h, for the isotope's tabulated quadrupole moment Q (Stone, IAEA, INDC(NDS)-0833, 2021). A site's number counts its element's sites in the structure's order.", "The gradients are those of the magnetic state, whose order, uneven filling of the orbitals or slight distortion can give a site a gradient or an asymmetry that the structure's symmetry forbids. Where it makes a site's atoms differ, the largest is given. An NQR line leaves out the hyperfine field of that order, which would split it.", "The remaining notes are on the crystal's structure and ground state.", "r²SCAN can give a metal moments that are too large, or that the real one lacks, and can choose the wrong order."], "caution": "The crystal's structure or ground state is in some doubt; see the notes after the results.", "values": {"sites": {"Ba1": {"Vzz_1e21_V_per_m2": 4.4, "asymmetry": 0.49, "isotope": "137Ba", "quadrupole_coupling_size_MHz": 25.1, "highest_NQR_line_MHz": 13.0}, "Ba2": {"Vzz_1e21_V_per_m2": 1.57, "asymmetry": 0.8, "isotope": "137Ba", "quadrupole_coupling_size_MHz": 8.96, "highest_NQR_line_MHz": 4.93}, "Ba3": {"Vzz_1e21_V_per_m2": -5.28, "asymmetry": 0.38, "isotope": "137Ba", "quadrupole_coupling_size_MHz": 30.1, "highest_NQR_line_MHz": 15.4}, "Mg": {"Vzz_1e21_V_per_m2": -0.12, "asymmetry": 0.38, "Vzz_axis": "along c", "isotope": "25Mg", "quadrupole_coupling_size_MHz": 0.586, "highest_NQR_line_MHz": 0.171}, "Ag1": {"Vzz_1e21_V_per_m2": 3.35, "asymmetry": 0.77}, "Ag2": {"Vzz_1e21_V_per_m2": 4.0, "asymmetry": 0.79}, "Ag3": {"Vzz_1e21_V_per_m2": 5.46, "asymmetry": 0.43}}}, "structure": {"cell": {"a": 11.169, "b": 11.881, "c": 12.293}, "sites": [["Ba", "8l", 0, 0.1819, 0.2676], ["Ba", "8m", 0.3127, 0, 0.1656], ["Ba", "8n", 0.219, 0.3271, 0], ["Mg", "2a", 0, 0, 0], ["Ag", "2c", 0.5, 0.5, 0], ["Ag", "4h", 0, 0.3395, 0.5], ["Ag", "4j", 0.5, 0, 0.3832]], "relaxed_in": "r²SCAN", "starting_structure": "a calculated one from the Alexandria database"}, "ground_state": {"method": "r²SCAN", "program": "dft", "energy_above_hull_meV_per_atom": 10, "magnetic_order": "ferromagnetic", "kind_of_order_is_decided_in_this_method": false}, "notes_on_the_results": {"notes": ["At Ba1, Ba2, Ba3, Ag1, Ag2 and Ag3, a coarser mesh of k-points may change the gradient by up to a quarter, or by 0.04 × 10²¹ V/m² where it is small.", "The remaining notes are on the crystal's structure and ground state.", "The magnetic order is undecided, since the lowest states are too close to rank with confidence."]}, "run_times": {"this_property": ["r²SCAN single point with electric field gradients, with its SCF unconverged (18 atoms, 256 k-points, spin-polarised): 12 min on 16 vCPUs (Intel Xeon).", "r²SCAN single point with electric field gradients (18 atoms, 256 k-points, spin-polarised): 24 min on 32 vCPUs (Intel Xeon).", "r²SCAN single point with electric field gradients (18 atoms, 108 k-points, spin-polarised): 8.3 min on 16 vCPUs (AMD EPYC).", "Together these used 18 vCPU-hours."]}}